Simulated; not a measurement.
{"formula": "KVO3", "space_group": "Pbcm", "property": "the electronic and static permittivities, Born charges and optical vibrations at Γ", "method": {"name": "the dielectric response, starting from the crystal as relaxed in LDA", "program": "our DFT code", "run_in": "LDA", "as_run": ["Our DFT code calculated the response to a field and the vibrations at Γ by perturbation theory in LDA, for the relaxed crystal."], "by_quantity": ["birefringence: LDA, of the electrons alone, at long wavelengths; in size", "refractive index: LDA, of the electrons alone, at long wavelengths"], "in_general": "Perturbation theory gives the electronic permittivity and, except in most magnets, the Born charges. Where it can't take the ground state's functional, another stands in. Harmonic vibrations give the ions' part. Against measurements, r²SCAN's electronic permittivity was typically 5% off (HSE06's 2%), at worst 31% high or 66% low, and the top frequency 3%. Across 120 crystals, r²SCAN's static permittivity was typically 4% off below 20, and 21% above. Our DFT code gives the electrons' response and force constants. A repeat uses VASP. Our own scripts take slopes where runs give only forces or Berry phases, impose symmetry and sum rules, find the modes, and apply Gonze and Lee's formulas."}, "notes": ["Our DFT code calculated the response to a field and the vibrations at Γ by perturbation theory in LDA, for the relaxed crystal."], "caution": "Some of these results are doubtful; see the notes after them.", "structure": {"cell": {"a": 4.991, "b": 10.362, "c": 5.563}, "sites": [["K", "4d", 0.0633, 0.1047, 0.25], ["V", "4d", 0.4709, 0.8419, 0.25], ["O", "4c", 0.4131, 0.25, 0], ["O", "4d", 0.1425, 0.851, 0.25], ["O", "4d", 0.4022, 0.4867, 0.25]], "relaxed_in": "LDA", "starting_structure": "a measured one from the Crystallography Open Database"}, "values": {"electronic_permittivity": 3.56, "static_permittivity": null, "refractive_index": 1.888, "birefringence": 0.142, "lowest_optical_vibration_at_Γ_in_cm⁻¹": 41, "highest_vibration_at_Γ_without_the_longitudinal_shift_in_cm⁻¹": 998, "highest_vibration_at_Γ_with_the_longitudinal_shift_in_cm⁻¹": 1015}, "notes_on_the_results": {"notes": ["Electronic permittivity ε∞, with the ions held: 3.24 along a, 3.68 along b and 3.77 along c, with a mean of 3.56. Well below the gap and above the vibrations, the mean gives a refractive index of 1.888, and the birefringence is 0.142.", "Born charges in e, as means over directions: K +1.27 (principal values +1.09, +1.26 and +1.45), V +3.82 (principal values +2.99, +3.90 and +4.57), O1 −2.23 (principal values −4.93, −0.91 and −0.85), O2 −1.36 (principal values −2.44, −0.88 and −0.76), O3 −1.50 (principal values −2.85, −0.90 and −0.74).", "The static permittivity is too unsure to count as a result. It rests on a polar vibration so soft, at 41 cm⁻¹, that a small error in the forces would change it by more than a fifth. As calculated, the static permittivity would be 6.19 along a, 6.41 along b and 28.7 along c, with a mean of 13.8. The polar vibrations' mean frequency, weighted by what each adds and taken over inverse squares, is only roughly 48 cm⁻¹.", "Optical vibrations at Γ, without the longitudinal shift, run from 41 to 998 cm⁻¹, and number 57. The lowest one's kinetic energy is 52% K and 42% O, and the highest one's 75% O and 25% V. With the field that a long polar wave brings, the highest frequency in any direction is 1015 cm⁻¹, and that vibration's kinetic energy is 69% O and 31% V."], "on_the_method": {"caveats": ["The static permittivity is too unsure to count as a result. It rests on a polar vibration so soft, at 41 cm⁻¹, that a small error in the forces would change it by more than a fifth."]}}, "run_times": {"this_calculation": ["Our DFT code, LDA DFPT Γ-point phonons, permittivity and Born charges with their ground state (20 atoms, 36 k-points, further k-points of its own for the field's response): 21 s on 16 vCPUs (AMD EPYC)."]}}